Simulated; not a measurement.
{"material": "amorphous As₂₉Ag₂₂Ge₁₉Se₃₀", "nominal_atomic_percent": {"Ag": 22.0, "As": 29.0, "Ge": 19.0, "Se": 30.0}, "how_its_cells_were_made": "The learned potential PET-MAD-S 1.6 cooled 6 melts of about 100 atoms (starting temperature 900 to 1100 K) at 7.4 to 8.7 K/ps, under 1 GPa and with its pressure corrected to DFT's, to 45% of their starting temperature, and then to 300 K in a few ps. VASP, in r²SCAN+rVV10 without spin, then relaxed each glass's atoms and volume at 0 K. The melts were cooled under a load, which was chosen to bring six trial glasses near their measured densities. So fast a quench leaves more disorder than a real glass has, and the composition may really crystallise or unmix.", "cell": "Number 4 of 6. One cell's values scatter about the glass's.", "atoms_in_the_cell": {"Ag": 22, "As": 30, "Ge": 19, "Se": 30}, "structure": {"method": "A learned potential's quench, last relaxed in r²SCAN+rVV10 by our DFT code.", "cubic_cell_side_angstrom": 13.366, "positions_angstrom": {"Ag": [[7.2, 4.84, 10.31], [11.15, 4.0, 11.07], [12.59, 6.94, 11.44], [8.14, 11.61, 11.03], [11.41, 12.51, 5.46], [0.04, 10.32, 6.84], [3.39, 11.68, 6.26], [0.32, 1.15, 7.82], [4.73, 11.32, 3.73], [0.19, 12.02, 9.26], [1.23, 10.0, 1.09], [6.48, 8.5, 7.39], [8.55, 2.4, 7.09], [9.97, 7.99, 1.33], [11.62, 4.3, 6.45], [4.89, 12.09, 10.6], [1.97, 6.74, 12.44], [0.98, 4.39, 7.81], [3.22, 11.38, 12.89], [5.72, 2.64, 11.34], [2.39, 6.79, 6.98], [9.01, 6.89, 12.09]], "As": [[10.49, 5.36, 1.42], [11.99, 1.44, 12.64], [8.77, 0.33, 4.1], [11.31, 12.43, 13.01], [2.71, 1.19, 8.74], [9.82, 5.66, 5.08], [8.04, 5.1, 6.67], [4.13, 8.19, 1.08], [12.75, 11.8, 1.54], [1.16, 1.31, 5.34], [1.38, 3.78, 5.32], [13.19, 5.13, 3.9], [11.44, 8.75, 7.0], [3.79, 4.32, 0.48], [0.87, 1.73, 0.33], [12.6, 3.99, 1.8], [7.13, 12.25, 2.97], [0.45, 0.49, 2.42], [2.01, 0.3, 12.03], [3.65, 3.6, 4.39], [3.75, 1.22, 5.09], [1.05, 3.42, 10.29], [5.43, 5.36, 12.27], [3.18, 2.17, 10.96], [6.09, 7.57, 13.03], [11.33, 12.2, 7.96], [8.1, 6.56, 8.62], [11.08, 11.2, 3.31], [3.84, 6.01, 2.27], [8.8, 10.45, 2.48]], "Ge": [[6.06, 12.96, 0.85], [7.69, 12.24, 7.0], [4.2, 5.23, 6.28], [2.34, 10.14, 3.49], [12.0, 6.48, 7.78], [10.02, 0.85, 8.63], [10.18, 8.13, 5.02], [7.45, 7.27, 1.75], [11.81, 1.89, 2.86], [11.43, 9.15, 11.06], [0.04, 1.12, 10.58], [4.56, 8.65, 10.34], [7.67, 2.19, 9.56], [5.45, 2.95, 1.94], [1.49, 6.57, 2.8], [4.63, 1.69, 7.35], [10.44, 10.05, 8.84], [1.31, 9.38, 9.08], [9.14, 4.11, 3.17]], "Se": [[9.8, 1.01, 1.92], [3.84, 12.86, 1.69], [12.85, 11.09, 11.69], [11.67, 8.81, 3.23], [6.13, 11.19, 12.64], [11.6, 2.69, 8.69], [2.37, 9.35, 11.45], [0.19, 4.62, 12.14], [11.44, 1.85, 5.2], [9.47, 9.41, 12.41], [6.22, 0.32, 8.66], [6.91, 4.96, 2.54], [8.36, 9.66, 4.73], [5.79, 10.88, 6.26], [7.24, 1.92, 4.88], [5.06, 3.87, 8.1], [5.71, 8.8, 2.82], [1.74, 8.08, 4.67], [9.27, 4.46, 12.88], [0.69, 6.94, 9.03], [8.02, 10.35, 8.71], [1.17, 11.63, 4.99], [6.27, 6.46, 5.74], [10.32, 6.21, 9.58], [3.83, 6.17, 10.66], [9.15, 0.68, 10.88], [3.51, 8.99, 8.04], [0.36, 7.56, 0.96], [6.83, 1.75, 0.11], [2.91, 12.2, 8.9]]}}, "density": {"method": "The volume that VASP's r²SCAN+rVV10 gave after the learned potential's quench.", "known_error": "It was about 4% under the measured density in 32 chalcogenide glasses and films.", "g_per_cm3": 5.82}, "thermal_conductivity": {"method": "Calculated by the harmonic theory of Allen and Feldman, in r²SCAN+rVV10 without spin, by our plane-wave PAW DFT code. That relaxed the cell's atoms again at its volume, to 0.003 eV/Å, and found its force constants by perturbation theory, at 420 eV and Γ. They were interpolated to 4×4×4 wavevectors. The long-ranged forces of the Born charges are left out in this cell, where the filled and empty levels at that k-point, which may be a defect's, lie within 0.5 eV, and the levels there are smeared by 0.05 eV. A mode's diffusivity sums its couplings to the others by the heat flux, and we gave that sum's delta function a Gaussian's standard deviation of 0.39 meV, which is four spacings of the lower half of the modes. The modes have Bose–Einstein statistics, and the structure is frozen at every temperature. Anharmonicity, the long free paths of sound waves, any electrons' heat and a film's interfaces are left out.", "known_error": "It usually reads low, and it failed its check on changes. For about 35 chalcogenide glasses and films at room temperature, it gave a median of about 0.75 of the measured value, and 0.6 to 1.15 for eight in ten. Most bulk selenides read about 0.7, as did Ge₂Sb₂Te₅, the best-measured film, while one laboratory's films and two Te-rich glasses mostly read high. It followed the changes among bulk Ge–Ga–Se glasses, but among like tellurides it did worse than assuming none. Other temperatures are unchecked, and many such glasses soften or crystallise below 600 K.", "at_300_k_w_per_m_k": 0.207, "along_x_y_and_z_at_300_k_w_per_m_k": [0.199, 0.221, 0.201], "by_temperature_w_per_m_k": {"100 K": 0.186, "150 K": 0.198, "200 K": 0.203, "250 K": 0.205, "300 K": 0.207, "400 K": 0.208, "500 K": 0.209, "600 K": 0.209}}, "run_times": ["r²SCAN+rVV10 relaxation, perturbation theory and Allen–Feldman sums in our DFT code (101 atoms): 3,901 s on 16 vCPUs (AMD EPYC)."]}